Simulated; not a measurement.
{"formula": "Ba6P3Cl2", "space_group": "C2/m", "property": "refractive index and optical absorption", "method": {"name": "r²SCAN+rVV10 by independent particles, moved to HSE06's gap, without excitons, local fields, phonons or spin–orbit coupling", "program": "dft", "known_error": "We have no test on magnets, and in our tests on 54 other crystals with direct gaps over 1.2 eV, it missed the refractive index measured below the gap by 3% on average."}, "notes": ["In a magnet one shift for all transitions is crude, and those within an ion's own shell, which colour many such crystals, are missing.", "The onsets share the error of HSE06's gap. We have no test on such magnets, and in our tests on 44 magnetic insulators of 3d metals HSE06 missed the measured gap by 0.7 eV on average.", "Coordinates of k are in the reciprocal axes of the conventional cell.", "The remaining notes are on the crystal's structure and ground state.", "r²SCAN+rVV10 can choose the wrong magnetic order, or give one to a crystal that really has none."], "caution": "The crystal's structure or ground state is in some doubt; see the notes after the results.", "structure": {"cell": {"a": 8.066, "b": 13.969, "c": 7.911, "beta": 109.89}, "sites": [["Ba", "4i", 0.2557, 0, 0.7745], ["Ba", "8j", 0.2412, 0.1678, 0.2268], ["P", "2a", 0, 0, 0], ["P", "4g", 0, 0.3332, 0], ["Cl", "4h", 0, 0.1665, 0.5]], "relaxed_in": "r²SCAN+rVV10", "starting_structure": "a calculated one from the Alexandria database"}, "values": {"refractive_index_at_long_wavelengths": 2.56, "electronic_permittivity": 6.53, "refractive_index_at_589_nm": 2.81, "refractive_index_at_589_nm_by_polarisation": {"along b": 2.69, "at 9° from a": 2.88, "nearly perpendicular to the ab plane": 2.87}, "birefringence_at_long_wavelengths": 0.117, "birefringence_at_589_nm": 0.187, "abbe_number": null, "onset_of_direct_absorption_at_1_per_μm_eV": 0.94, "onset_above_band_gap_eV": 0.34, "onset_of_direct_absorption_at_10_per_μm_eV": 1.92, "direct_absorption_at_589_nm_per_μm": 17, "efficiency_of_an_ideal_solar_cell_0.5_μm_thick_by_direct_absorption_percent": 15.0}, "ground_state": {"method": "r²SCAN+rVV10", "program": "dft", "energy_above_hull_meV_per_atom": 17, "magnetic_order": "ferromagnetic", "kind_of_order_is_decided_in_this_method": false}, "notes_on_the_results": {"notes": ["Every transition is moved up by 0.26 eV, which makes the least direct gap 0.84 eV, as in HSE06. The band gap in HSE06 is 0.60 eV, and without a phonon or the flip of a spin nothing is absorbed between the two.", "The transition across r²SCAN+rVV10's least direct gap, at the zone-boundary point k = (0.5, 0.5, −0.5), is forbidden or nearly so: its Kane energy 2|p|²/m is under 0.01 eV. The first transition at that point whose mean Kane energy is 1 eV or more lies 1.87 eV higher.", "Some polarisation reaches 1 per μm at 0.90 eV, and at 1.30 eV all of them do, a spread of 0.41 eV. The first polarisation lies along b and the last perpendicular to the ab plane, 90° apart.", "Up to 8 eV, the mean ε₂, smoothed by 0.1 eV, has peaks of 4.5 at 2.2 eV, 4.6 at 2.8 eV and 5.1 at 6.3 eV.", "Light of 589 nm lies above the direct gap, so the index there is the real part of a complex one, which we haven't tested and which can change fast with the wavelength. The mean index doesn't rise from 656 nm to 486, where it is 2.89 and 2.57, so it has no Abbe number.", "Sunlight (AM1.5G) offers 62.2 mA/cm² above the band gap of 0.60 eV, of which a film 500 nm thick on a mirror, with no reflection at its front, absorbs 50.0 by direct transitions. With only the radiative loss of a perfect absorber with that gap, a film's efficiency would be 15.0%.", "The remaining notes are on the crystal's structure and ground state.", "The magnetic order is undecided, since a rougher run with opposed spins, which are slight within the atomic spheres, ended near or below parallel spins and wasn't followed up.", "In r²SCAN+rVV10, a gap as narrow as this crystal's is often half the real one, or less."]}, "run_times": {"this_property": ["HSE06 single point with band energies (11 atoms, 3×3×3 k-mesh, bands at 6 k-points, spin-polarised): 62 s on 16 vCPUs (Intel Xeon).", "r²SCAN+rVV10 single point with independent-particle optics (11 atoms, 96 k-points, 24-point k-mesh for the optics, 146 bands, k·p interpolation between the k-points, spin-polarised): 71 s on 16 vCPUs (Intel Xeon).", "r²SCAN+rVV10 single point with independent-particle optics (11 atoms, 96 k-points, 1 k-point for the optics, 50 empty bands, spin-polarised): 71 s on 16 vCPUs (Intel Xeon).", "Together these used 54 vCPU-minutes."]}}